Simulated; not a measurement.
{"formula": "Sc2TiRh5B2", "space_group": "P4/mbm", "property": "vacancy", "of": {"defect": "Ti vacancy", "charge": 0}, "method": {"name": "r²SCAN supercell, relaxed in a fixed cell", "program": "dft", "known_error": "In 25 pure metals the vacancy's energy was 0.3 eV from the measured one on average and up to 1.1 eV off; no alloy or metallic compound was checked, and of magnetic compounds only two oxides, whose O vacancies were 0.3 and 0.9 eV too high."}, "notes": ["It is in a supercell of 60 atoms that repeats every 9.3 Å.", "In the compound the chemical potential of Ti is at most its element's, and wherever it is lower, the vacancy costs less by as much."], "caution": "Some of these results are doubtful; see the notes after them.", "structure": {"cell": {"a": 9.279, "c": 3.109}, "sites": [["Sc", "4g", 0.1743, 0.6743, 0], ["Ti", "2a", 0, 0, 0], ["Rh", "2c", 0, 0.5, 0.5], ["Rh", "8j", 0.0712, 0.2175, 0.5], ["B", "4g", 0.3773, 0.8773, 0]], "relaxed_in": "r²SCAN", "starting_structure": "a calculated one from the Materials Cloud three-dimensional crystals database, as copied in the data set Massive Atomic Diversity"}, "values": {"formation_energy_with_its_atom_put_in_its_element_eV": 2.97, "the_same_with_no_atom_moved_eV": 3.31, "element_as": "ω-Ti (space group P6/mmm, lower in r²SCAN than its usual form)", "change_of_net_moment_muB": 0.0}, "ground_state": {"method": "r²SCAN", "program": "dft", "energy_above_hull_meV_per_atom": 0, "magnetic_order": "none"}, "notes_on_the_results": {"notes": ["Relaxing moves the nearest atoms: 8 Rh by 0.02 Å outwards; 2 Ti by 0.05 Å inwards.", "The defect shifts the Fermi level of so small a cell, so the energy can lie 0.5 eV above a lone defect's.", "A learned potential (PET-OMat) gave DFT its first guess, and found no other low minimum by pushing the atoms around this vacancy."]}, "run_times": {"this_property": ["The learned potential PET-OMat, relaxations of a supercell with a vacancy (59 atoms, 1 defect position): 20 s on 16 vCPUs (Intel Xeon).", "r²SCAN relaxation in a fixed cell, 2 runs (3×3×3 k-mesh): 13 s (59 atoms, 4 steps) and 19 s (60 atoms, 5 steps) on 16 vCPUs.", "r²SCAN single point, 5 runs: from 11 s (20 atoms, 600 k-points) to 88 s (59 atoms, 200 k-points) on 16 vCPUs (Intel Xeon), summing to 3.5 min.", "r²SCAN single point (20 atoms, 81 k-points): 7 s on 4 vCPUs (AMD EPYC).", "Together these used 71 vCPU-minutes.", "Its runs, timed or not, include those on the perfect crystal, but not any shared ones behind its element's energy."]}}